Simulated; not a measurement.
{"formula": "Sr2BiAlTe5", "space_group": "Cmc2_1", "property": "electric field gradients and quadrupole couplings", "method": {"name": "r²SCAN+rVV10", "program": "dft", "known_error": "In our tests on 74 crystals, 83 quadrupole couplings of various elements lay typically 10% from the measured ones, and within 25% four times in five, though small ones can be far off."}, "notes": ["The gradients are for atoms at rest. Vzz is the tensor's principal value of largest size. A coupling is the size of eQVzz/h, for the isotope's tabulated quadrupole moment Q (Stone, IAEA, INDC(NDS)-0833, 2021, and for Bi arXiv:2503.19488). A site's number counts its element's sites in the structure's order. The gradients are calculated with harder PAW data than usual, which can change the gradients at elements other than Bi by about a tenth.", "Spin–orbit coupling is left out, which can move the gradients at and beside Bi and Te. In our tests it moved some heavy elements' by next to nothing, and Bi's in Bi₂Se₃ by over half.", "The remaining notes are on the crystal's structure and ground state.", "Without spin–orbit coupling, the gap in r²SCAN+rVV10 of a compound of Pb, Bi or Po can be far wider than the real one, as it is in PbTe and Bi₂Te₃.", "With spin–orbit coupling a gap in r²SCAN+rVV10 is usually too narrow, so it needn't be nearer the real one than the gap without."], "caution": "Some of these results are doubtful; see the notes after them.", "values": {"sites": {"Sr1": {"Vzz_1e21_V_per_m2": -2.17, "asymmetry": 0.91, "isotope": "87Sr", "quadrupole_coupling_size_MHz": 16.0, "highest_NQR_line_MHz": 2.48}, "Sr2": {"Vzz_1e21_V_per_m2": 2.91, "asymmetry": 0.96, "isotope": "87Sr", "quadrupole_coupling_size_MHz": 21.5, "highest_NQR_line_MHz": 3.3}, "Bi": {"Vzz_1e21_V_per_m2": -11.1, "asymmetry": 0.42, "Vzz_axis": "towards a neighbouring Te", "isotope": "209Bi", "quadrupole_coupling_size_MHz": 113, "highest_NQR_line_MHz": 18.6}, "Al": {"Vzz_1e21_V_per_m2": -1.12, "asymmetry": 0.39, "isotope": "27Al", "quadrupole_coupling_size_MHz": 3.98, "highest_NQR_line_MHz": 1.16}, "Te1": {"Vzz_1e21_V_per_m2": 23.0, "asymmetry": 0.42}, "Te2": {"Vzz_1e21_V_per_m2": -31.9, "asymmetry": 0.1}, "Te3": {"Vzz_1e21_V_per_m2": 7.81, "asymmetry": 0.44}, "Te4": {"Vzz_1e21_V_per_m2": 34.4, "asymmetry": 0.3}, "Te5": {"Vzz_1e21_V_per_m2": 22.1, "asymmetry": 0.21}}}, "structure": {"cell": {"a": 4.393, "b": 19.817, "c": 13.879}, "sites": [["Sr", "4a", 0, 0.1132, 0], ["Sr", "4a", 0, 0.1248, 0.356], ["Bi", "4a", 0, 0.2058, 0.6531], ["Al", "4a", 0, 0.4417, 0.2587], ["Te", "4a", 0, 0.0371, 0.6514], ["Te", "4a", 0, 0.2856, 0.9996], ["Te", "4a", 0, 0.3151, 0.3192], ["Te", "4a", 0, 0.3555, 0.6765], ["Te", "4a", 0, 0.4943, 0.9198]], "relaxed_in": "r²SCAN+rVV10", "starting_structure": "a calculated one from the Alexandria database"}, "ground_state": {"method": "r²SCAN+rVV10", "program": "dft", "energy_above_hull_meV_per_atom": 17, "magnetic_order": "none"}, "notes_on_the_results": {"notes": ["By Löwdin's projections, Bi's p orbital along the axis of Vzz holds 0.85 electrons, and the two across it 0.83 each on average. These counts move charge from anions to cations, so they compare only between sites with like neighbours, and to about 0.03 electron. In our tests an imbalance of under 0.2 electron followed the gradient poorly.", "Where the asymmetry is near 1, Vzz's sign and axis say little."]}, "run_times": {"this_property": ["r²SCAN+rVV10 single point with electric field gradients (18 atoms, 80 k-points, 800 eV cutoff): 55 s on 16 vCPUs (AMD EPYC).", "r²SCAN+rVV10 single point (18 atoms, 80 k-points): 41 s on 16 vCPUs (AMD EPYC).", "Together these used 26 vCPU-minutes."]}}